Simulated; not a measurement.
{"formula": "La2Au4Al3Ge", "space_group": "P-4m2", "property": "Bader charges", "method": {"name": "r²SCAN, with Bader's analysis of the density", "program": "our DFT code", "known_error": "In our tests on over 100 crystals, our DFT code's and VASP's mean charges of an element differed by 0.01 e in the median, and by about 0.3 e at most, in perchlorates, where our DFT code's match a calculation with all the electrons."}, "notes": ["Sites are numbered by element in the order of the structure's list, and are given only where an element's atoms differ by 0.05 e or more.", "A Bader charge is not an oxidation state: in a salt it's usually smaller, and in an alloy it also counts how the atoms share the space.", "Our own script averages the atoms' charges, and gives any maximum of the density on a bond between two like atoms of a non-metal or metalloid to those atoms.", "Electrons between the atoms, as in an electride, count as an atom's unless the density has a maximum there.", "The values leave out spin–orbit coupling."], "structure": {"cell": {"a": 4.477, "c": 10.402}, "sites": [["La", "2g", 0, 0.5, 0.2525], ["Au", "1a", 0, 0, 0], ["Au", "1b", 0.5, 0.5, 0], ["Au", "2g", 0, 0.5, 0.6305], ["Al", "1c", 0.5, 0.5, 0.5], ["Al", "2g", 0, 0.5, 0.874], ["Ge", "1d", 0, 0, 0.5]], "relaxed_in": "r²SCAN", "starting_structure": "a calculated one from the Alexandria database"}, "values": {"mean_charges_e": {"La": 1.6, "Au": -2.0, "Al": 1.59, "Ge": 0.01}, "charges_of_unlike_sites_e": {"Au1": -1.88, "Au2": -1.84, "Au3": -2.14, "Al1": 1.49, "Al2": 1.64}, "mean_basin_volumes_Å3": {"La": 22.4, "Au": 29.6, "Al": 9.1, "Ge": 18.2}}, "ground_state": {"method": "r²SCAN", "program": "our DFT code", "energy_above_hull_meV_per_atom": 38, "magnetic_order": "none"}, "run_times": {"this_property": ["Our DFT code, r²SCAN single point with Bader charges (10 atoms, 432 k-points): 52 s on 4 vCPUs (AMD EPYC)."]}}